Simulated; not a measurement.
{"formula": "BaAu2InBi", "space_group": "I-4m2", "property": "band gap", "method": {"name": "HSE06, without phonons or spin–orbit coupling, but for the values that name the coupling", "program": "dft", "known_error": "In our tests HSE06 closed several narrow gaps, of up to 0.3 eV, and an optical one of 0.75 eV. A zero can also be false where the real crystal has a lower symmetry."}, "structure": {"cell": {"a": 4.75, "c": 12.049}, "sites": [["Ba", "2a", 0, 0, 0], ["Au", "4e", 0, 0, 0.3874], ["In", "2c", 0, 0.5, 0.25], ["Bi", "2d", 0, 0.5, 0.75]], "relaxed_in": "r²SCAN+rVV10", "starting_structure": "a calculated one from the Alexandria database"}, "values": {"band_gap_eV": 0.0, "band_gap_with_spin_orbit_eV": 0.0}, "ground_state": {"method": "r²SCAN+rVV10", "program": "dft", "energy_above_hull_meV_per_atom": 84, "band_gap_eV": 0.0, "band_gap_with_spin_orbit_eV": 0.0, "magnetic_order": "none"}, "notes_on_the_results": {"notes": ["When HSE06 is made self-consistent with spin–orbit coupling, there is still no gap."]}, "run_times": {"this_property": ["HSE06 single point with band energies (5 atoms, 147 k-points, bands at 8 k-points): 24 s on 16 vCPUs (AMD EPYC).", "r²SCAN+SOC single point with band energies (5 atoms, 200 k-points, with a search for the band edges over many further k-points): 27 s on 16 vCPUs (AMD EPYC).", "HSE06+SOC single point with band energies (5 atoms, 147 k-points, bands at 3 k-points): 3.8 min on 16 vCPUs (AMD EPYC).", "r²SCAN single point, 2 runs (5 atoms): 5 s (75 k-points) and 23 s (800 k-points) on 4 vCPUs (AMD EPYC).", "r²SCAN single point with band energies (5 atoms, 400 k-points, bands at 153 k-points): 37 s on 4 vCPUs (AMD EPYC).", "Together these used 78 vCPU-minutes."]}}